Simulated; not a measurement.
{"formula": "CaYZn3", "space_group": "Cmcm", "property": "optical response and colour of a metal", "method": {"name": "r²SCAN", "program": "dft", "known_error": "In our tests on 21 metals, its reflectance near 633 nm missed the measured one by 4 percentage points in the median, but by 19 to 28 in copper, TiN and AuAl₂, and in an earlier test by 38 in VN."}, "notes": ["The spectrum is that of independent particles, without local fields or spin–orbit coupling. The free electrons' damping isn't calculated, but taken as 0.1 eV. The transitions between bands are smeared by 0.1 eV, and their lifetimes, which would smooth peaks and dips, are left out.", "A reflectance is a flat surface's at normal incidence, and the colour is that of its mirror reflection in daylight. They and ε are means over polarisations. The film is free-standing and has that mean ε, and the sunlight is AM1.5G. The sphere is far smaller than the wavelength, and a value for a range is a mean over photon energy.", "The lowest plasmon is taken as the first energy at which ε₁ rises through zero with an ε₂ under 2, or under 5 if that zero is sharp. The strongest peak of energy loss can lie far higher. Over 8 eV ε₁ often grazes zero, so the plasmon can be many eV wide, and another zero could have counted. Its energy hasn't been tested against measurement."], "values": {"unscreened_plasma_energy_of_free_electrons_eV": 4.12, "least_unscreened_plasma_energy_over_polarisations_eV": 2.16, "polarisation_of_plasmon_and_onset": "along a", "lowest_plasmon_eV": 12.17, "interband_onset_eV": null, "reflectance_percent": {"450 nm": 52, "550 nm": 67, "633 nm": 72, "650 nm": 72}, "permittivity_at_633_nm": {"ε1": -12, "ε2": 9.9}, "interband_ε2": {"0.5 eV": 97, "0.75 eV": 39, "1 eV": 29, "1.25 eV": 21, "1.5 eV": 16, "2 eV": 9.0, "3 eV": 3.9, "5 eV": 6.7}, "plasmonic_quality_−ε1/ε2_at_633_nm": 1.2, "colour_CIELAB": {"L*": 86, "a*": -2, "b*": 13, "C*": 13}, "sunlight_absorbed_by_an_opaque_piece_percent": 32, "daylight_through_a_10_nm_film_percent": 43, "width_of_hyperbolic_range_eV": 0.0, "absorption_of_a_small_sphere_in_water_um2_per_um3": {"400 to 700 nm": 40, "700 to 1350 nm": 5.2}, "mean_interband_ε2_from_800_to_2500_nm": 34}, "structure": {"cell": {"a": 3.694, "b": 27.412, "c": 4.395}, "sites": [["Ca", "4c", 0, 0.2049, 0.25], ["Y", "4c", 0, 0.9313, 0.25], ["Zn", "4c", 0, 0.3372, 0.25], ["Zn", "4c", 0, 0.5226, 0.25], ["Zn", "4c", 0, 0.6141, 0.25]], "relaxed_in": "r²SCAN", "starting_structure": "a calculated one from the Alexandria database"}, "ground_state": {"method": "r²SCAN", "program": "dft", "energy_above_hull_meV_per_atom": 30, "magnetic_order": "none"}, "notes_on_the_results": {"notes": ["The free electrons' plasma energy is 4.12 eV (5.3 along a, 2.2 along b and 4.3 along c). The plasmon is given for light polarised along a, where the crystal conducts best. That polarisation's ε₁ first rises through zero at 5.57 eV, but with an ε₂ of 3.9 that is too damped to count as a plasmon. With such a loss a zero counts only if its width is under a fifth of its energy, and this one's width is 5.07 eV. The lowest zero that is sharp, or has little loss, is the plasmon at 12.17 eV.", "Up to 8 eV, the mean ε₂ of the transitions between bands has a local peak of 8.5 at 4.6 eV. For light polarised along a, the ε₂ of the transitions between bands is already over 1 at 0.3 eV, the lowest energy that is looked at, so no onset is given. A clear window, in which it stays under 1 just above the plasmon, is looked for only where the plasmon lies under 5 eV.", "At 633 nm, depending on the polarisation, it reflects 68% along a, 74% along b and 75% along c, a contrast of 6 points by the unrounded values.", "Between 0.5 and 5 eV, a small sphere of it in water absorbs with its most prominent peak at 2.75 eV, where its cross-section for each volume is 68 μm² per μm³ and ε is −2.9 + 3.6i for the polarisation that absorbs most. The sphere's plasmon needs ε₁ near −3.5 and a small ε₂.", "From 3.11 eV to 4.67 eV, ε₁ is negative for one polarisation and positive for another, and that is the widest of several such stretches. But to count as hyperbolic it has to be larger in size than ε₂ in both, and no such range is 0.05 eV wide. Within that stretch it comes nearest at 3.28 eV, where ε is −2.5 + 4.4i along a, 0.51 + 3.5i along b and 1.6 + 3.0i along c."]}, "run_times": {"this_property": ["r²SCAN single point with independent-particle optics (10 atoms, 400 k-points, 145 bands, k·p interpolation between the k-points): 2.5 min on 4 vCPUs (AMD EPYC)."]}}